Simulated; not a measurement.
{"formula": "TaNb2C2", "space_group": "R-3m", "property": "plasma frequency and Fermi velocity", "method": {"name": "r²SCAN", "program": "The DFT code and BoltzTraP2 26.3.1", "known_error": "In our tests on 28 metals, its plasma frequencies missed the measured ones by 13% in the median and were mostly too high, most of all in the magnets Fe and FeSn, at 1.7 and 2.6 times the measured."}, "notes": ["BoltzTraP2 interpolated the bands from 306 irreducible k-points. The sums over the Fermi surface are at 300 K, without spin–orbit coupling. The plasma frequency is Drude's, unscreened. All electrons are taken to have one mean free path λ, which isn't calculated. Correlations that make electrons heavier are left out."], "values": {"plasma_frequency_eV": 5.05, "rms_fermi_velocity_1e5_m_per_s": 6.42, "resistivity_times_mean_free_path_1e-16_ohm_m2": 12.8, "lowest_plasma_frequency_eV": 4.52, "highest_plasma_frequency_eV": 5.98, "resistivity_times_mean_free_path_along_best_axis_1e-16_ohm_m2": 9.54, "resistivity_times_mean_free_path_along_worst_axis_1e-16_ohm_m2": 15.4}, "structure": {"cell": {"a": 3.152, "c": 22.476}, "sites": [["Ta", "3a", 0, 0, 0], ["Nb", "6c", 0, 0, 0.2216], ["C", "6c", 0, 0, 0.3914]], "relaxed_in": "r²SCAN", "starting_structure": "a calculated one from the Alexandria database"}, "ground_state": {"method": "r²SCAN", "program": "dft", "energy_above_hull_meV_per_atom": 30, "magnetic_order": "none"}, "notes_on_the_results": {"notes": ["The plasma frequency is 4.52 eV in the ab plane and 5.98 along c, with a root mean square of 5.05.", "The resistivity times λ is 15.4 × 10⁻¹⁶ Ω m² in the ab plane and 9.54 along c, with a harmonic mean of 12.8."]}, "run_times": {"this_property": ["r²SCAN single point with band energies, 3 runs (5 atoms, 784 k-points): from 8 s (bands at 144 k-points) to 10 s (bands at 306 k-points) on 4 vCPUs (AMD EPYC), summing to 26 s.", "BoltzTraP2, band interpolation and Boltzmann transport, 2 runs (5 atoms, 4 bands): 8 s (144 irreducible k-points) and 8 s (306 irreducible k-points) on 4 vCPUs (AMD EPYC).", "Together these used 2.8 vCPU-minutes."]}}